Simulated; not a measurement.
{"formula": "Pd(SO4)2", "space_group": "C2/m", "property": "lattice thermal conductivity", "of": {"temperature_K": 600}, "method": {"name": "the phonons' Boltzmann equation with three-phonon, four-phonon and isotope scattering, and wave-like tunnelling between branches, on forces from r²SCAN+rVV10", "program": "The DFT code, and phono3py 4.13, with our own scripts for the force constants, the four-phonon rates and the isotopes' scattering", "known_error": "In our test of r²SCAN+rVV10 near 300 K on 14 crystals of layers or chains, and none of molecules, it was typically a factor of 1.4 from the measured value, and mostly too high. Our first tests had four-phonon rates from the quartic constants alone. With this record's method, on r²SCAN's or r²SCAN+rVV10's forces from the DFT code, 68 crystals' conductivities near 300 K lay a median of 12% above their measured values, and missed them by a factor of 1.3 on average. Most of those have no molecular ion."}, "notes": ["The crystal is taken as perfectly ordered, and any mixing of its elements on one kind of site, as in a solid solution, would usually lower the conductivity, and greatly if their masses differ widely.", "The conductivity is a mean over directions, for the perfect lattice as it is at 0 K, whether or not that survives to this temperature.", "The force constants were fitted to the forces in 128 randomly displaced supercells, with Born charges found by perturbation theory with r²SCAN.", "The strongest bonds set the cubic forces' share, which says little of a loosely held atom.", "The carriers' medians are weighted by the heat that each mode carries, and that of the free path needn't be the product of the other two. These medians follow whichever modes still carry the heat, so more scattering can raise them.", "The carriers' speed along a direction is only its part that way, and the figures that name no direction are of the mean.", "Branches are counted from the lowest at each wavevector.", "The phonons' mesh has 770 wavevectors, and a listed mode's share of the heat is that of all its equivalent wavevectors together. The modes nearest Γ also stand for the longer waves that the mesh misses, so their shares, and those of the lowest frequencies, depend on the mesh. The four-phonon rates are sampled at random, so the lifetime and share of a mode that is scattered mostly that way can be far off.", "Tunnelling between branches is in the conductivity, and is left out of the shares of the heat and of the medians.", "An element's sites are numbered in the order in which the structure lists them.", "Wavevectors q are in the reciprocal axes of the conventional cell.", "The remaining notes are on the crystal's structure and ground state.", "In our tests on compounds of Rh, Ir, Pd, Pt or Au with oxygen or a halogen, the gap in r²SCAN+rVV10 was typically 30 to 50% narrower than HSE06's, which may itself be too wide."], "caution": "The crystal's structure or ground state is in some doubt; see the notes after the results.", "values": {"conductivity_W_per_m_K": 3.1, "conductivity_by_axis_W_per_m_K": {"a": 1.2, "b": 0.44, "c": 7.9}, "principal_conductivities_W_per_m_K": [0.44, 0.84, 8.0], "isotopically_pure_conductivity_W_per_m_K": 3.1, "conductivity_in_100_nm_grains_W_per_m_K": 2.7, "conductivity_by_axis_within_one_100_nm_grain_W_per_m_K": {"a": 1.1, "b": 0.4, "c": 7.1}, "frequency_below_which_heat_is_carried_in_100_nm_grains_cm-1": {"50%": 88, "90%": 356}, "percent_of_heat_by_the_lowest_three_branches_in_100_nm_grains": 51, "lattice_thermal_diffusivity_mm2_per_s": 1.1, "isochoric_heat_capacity_MJ_per_m3_K": 2.77, "heat_carriers": {"median_free_path_nm": 6.5, "median_speed_km_per_s": 2.7, "median_lifetime_ps": 2.0, "percent_of_heat_capacity_that_carries_half_the_heat": 3.4}, "heat_carriers_along_the_best_direction": {"median_speed_km_per_s": 2.7, "median_lifetime_ps": 1.9, "percent_of_heat_capacity_that_carries_half_the_heat": 3.0}, "heat_carriers_along_the_worst_direction": {"median_speed_km_per_s": 1.1, "median_lifetime_ps": 2.6, "percent_of_heat_capacity_that_carries_half_the_heat": 0.61}, "frequency_below_which_heat_is_carried_cm-1": {"50%": 81, "90%": 328}, "percent_of_heat_by_frequency_cm-1": {"0 to 100": 59, "100 to 200": 17, "200 to 300": 10, "300 to 400": 5, "400 to 500": 1, "500 to 600": 2, "600 to 700": 3, "over 700": 3}, "percent_of_heat_by_branch": {"1": 13, "2": 15, "3": 27, "4": 11, "5": 5, "6": 3, "7 to 33": 26}, "modes_that_carry_the_most_heat": [{"branch": 3, "at": "q = (0, 0, 1/11)", "equivalent_wavevectors": 2, "frequency_cm-1": 41, "speed_km_per_s": 6.1, "lifetime_ps": 15, "percent_of_heat": 3.0}, {"branch": 3, "at": "q = (0, 1/7, 1/11)", "equivalent_wavevectors": 4, "frequency_cm-1": 44, "speed_km_per_s": 5.7, "lifetime_ps": 9.4, "percent_of_heat": 3.0}, {"branch": 3, "at": "q = (1/5, 0, −1/11)", "equivalent_wavevectors": 2, "frequency_cm-1": 42, "speed_km_per_s": 5.6, "lifetime_ps": 12, "percent_of_heat": 2.1}, {"branch": 3, "at": "q = (1/5, 1/7, −1/11)", "equivalent_wavevectors": 4, "frequency_cm-1": 45, "speed_km_per_s": 5.0, "lifetime_ps": 7.7, "percent_of_heat": 1.9}, {"branch": 2, "at": "q = (1/5, 0, 0)", "equivalent_wavevectors": 2, "frequency_cm-1": 16, "speed_km_per_s": 2.9, "lifetime_ps": 20, "percent_of_heat": 1.0}, {"branch": 3, "at": "q = (1/5, 1/7, 1/11)", "equivalent_wavevectors": 4, "frequency_cm-1": 49, "speed_km_per_s": 5.2, "lifetime_ps": 4.2, "percent_of_heat": 1.0}, {"branch": 3, "at": "q = (1/5, 1/7, −2/11)", "equivalent_wavevectors": 4, "frequency_cm-1": 81, "speed_km_per_s": 5.4, "lifetime_ps": 3.8, "percent_of_heat": 0.9}, {"branch": 3, "at": "q = (0, 1/7, 2/11)", "equivalent_wavevectors": 4, "frequency_cm-1": 82, "speed_km_per_s": 5.6, "lifetime_ps": 3.5, "percent_of_heat": 0.8}], "heat_capacity_weighted_anharmonic_linewidth_percent_of_frequency": 2.6, "cubic_forces_at_classical_thermal_displacements_percent_of_harmonic": 19, "four_phonon_percent_of_heat_carrying_phonons_scattering": 18, "tunnelling_percent_of_conductivity": 9}, "structure": {"cell": {"a": 9.518, "b": 6.59, "c": 4.55, "beta": 100.8}, "sites": [["Pd", "2a", 0, 0, 0], ["S", "4i", 0.1966, 0, 0.6576], ["O", "4i", 0.1748, 0, 0.321], ["O", "4i", 0.3467, 0, 0.7636], ["O", "8j", 0.115, 0.1754, 0.7654]], "relaxed_in": "r²SCAN+rVV10", "starting_structure": "a calculated one from the Alexandria database"}, "ground_state": {"method": "r²SCAN+rVV10", "program": "dft", "energy_above_hull_meV_per_atom": 0, "magnetic_order": "none"}, "notes_on_the_results": {"notes": ["The isotopes' scattering is by Tamura's formula, with each atom's density of modes from our own sum over 30,303 wavevectors, in place of phono3py's widths.", "The four-phonon rates are our own sum of the golden rule. Beside the quartic constants, their amplitude has the cubic ones in second order, which cancel much of the quartic term where stiff bonds swing.", "Resonances, which the three-phonon rates already count, are subtracted from the four-phonon ones, and a rate that then falls below zero is set to zero.", "The direction of the lowest principal value lies along b.", "Across weak bonds the value is the least sure: in three layered crystals, other random supercells moved it by 11 to 24%, and the ratio of the best direction to the worst by up to 37%. The middle principal value, 0.84, may be too high, since 25% of it is tunnelling between modes, which this method overestimates across weakly bound chains or molecules.", "The conductivity would be 26% higher without four-phonon scattering, and 12% lower in the relaxation-time approximation.", "Our own correction for the longest sound waves, which phono3py's mesh samples poorly, gives 6% of the conductivity.", "The grains' walls are taken to scatter every phonon. The conductivity in grains includes 0.29 W/(m K) of tunnelling, which was calculated again with the walls' scattering added to the modes' widths. The values by axis within one grain include tunnelling.", "Tunnelling isn't calculated again for the mean values without four-phonon scattering and with one isotope of each element, but is held at 0.29 W/(m K).", "By the fitted force constants, the lowest optical mode at Γ is 85 cm⁻¹, moving the atoms mostly along b, with 75% of its kinetic energy on O (46% on O2 and 23% on O3) and 25% on S; and the lowest mode of the waves that double the cell, at q = (1/2, 1/2, 0), is 22 cm⁻¹, with 42% of its kinetic energy on O (21% on O3 and 11% on O1), 37% on Pd and 21% on S. Under 40 cm⁻¹ the fit can be off by tens of cm⁻¹, and can hide a weak instability. A mode can be low because its atoms are heavy, so these shares needn't show which atom is held most loosely.", "A separate calculation of its harmonic spectrum, by frozen waves, found no imaginary mode at its own wavevectors.", "The remaining notes are on the crystal's structure and ground state.", "Learned potentials relaxed some other structures of this formula and put them higher, and DFT didn't calculate them, so one may still be lower."]}, "run_times": {"this_property": ["Drawing of randomly displaced supercells: 2 s on 4 vCPUs (AMD EPYC).", "r²SCAN+rVV10 single point, 120 runs: from 6 s (55 atoms, 2×2×2 k-mesh) to 14 s (55 atoms, 16 k-points) on 16 vCPUs (AMD EPYC), summing to 18 min.", "r²SCAN+rVV10 single point, 12 runs (33 atoms, 12 k-points): 11 to 18 s each on 4 vCPUs (AMD EPYC), summing to 2.8 min.", "r²SCAN DFPT permittivity and Born charges with their ground state (11 atoms, 105 k-points, further k-points of its own for the field's response): 18 s on 16 vCPUs (AMD EPYC).", "phono3py and our own script, phonon Boltzmann transport with three-phonon scattering and randomly sampled four-phonon processes, after a fit of force constants to given forces (11 atoms, 770 three-phonon q-points): 11 min on 16 vCPUs (AMD EPYC).", "Together these used 7.9 vCPU-hours."]}}